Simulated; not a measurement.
{"formula": "Sr2BiS4", "space_group": "Pbam", "property": "plasma frequency and Fermi velocity", "method": {"name": "r²SCAN+rVV10", "program": "The DFT code and BoltzTraP2 26.3.1", "known_error": "In our tests on 28 metals, its plasma frequencies missed the measured ones by 13% in the median and were mostly too high, most of all in the magnets Fe and FeSn, at 1.7 and 2.6 times the measured."}, "notes": ["BoltzTraP2 interpolated the bands from 684 irreducible k-points. The sums over the Fermi surface are at 300 K, without spin–orbit coupling. The plasma frequency is Drude's, unscreened. All electrons are taken to have one mean free path λ, which isn't calculated. Correlations that make electrons heavier are left out."], "values": {"plasma_frequency_eV": 1.93, "rms_fermi_velocity_1e5_m_per_s": 2.55, "resistivity_times_mean_free_path_1e-16_ohm_m2": 41.1, "lowest_plasma_frequency_eV": 1.6, "highest_plasma_frequency_eV": 2.33, "resistivity_times_mean_free_path_along_best_axis_1e-16_ohm_m2": 33.1, "resistivity_times_mean_free_path_along_worst_axis_1e-16_ohm_m2": 52.2}, "structure": {"cell": {"a": 7.471, "b": 11.699, "c": 4.213}, "sites": [["Sr", "4g", 0.0932, 0.3167, 0], ["Bi", "2b", 0, 0, 0.5], ["S", "4g", 0.2318, 0.055, 0], ["S", "4h", 0.1319, 0.7882, 0.5]], "relaxed_in": "r²SCAN+rVV10", "starting_structure": "a calculated one from the Alexandria database"}, "ground_state": {"method": "r²SCAN+rVV10", "program": "dft", "energy_above_hull_meV_per_atom": 104, "magnetic_order": "none"}, "notes_on_the_results": {"notes": ["The plasma frequency is 2.33 eV along b, 1.79 along a and 1.60 along c, with a root mean square of 1.93. On their own k-mesh, these sums have 0.58 states per eV and atom at the Fermi level.", "The resistivity times λ is 33.1 × 10⁻¹⁶ Ω m² along b, 42.4 along c and 52.2 along a, with a harmonic mean of 41.1."]}, "run_times": {"this_property": ["r²SCAN+rVV10 single point with band energies, 7 runs (14 atoms, 120 k-points): from 14 s (bands at 276 k-points) to 1.8 min (bands at 320 k-points) on 16 vCPUs, summing to 4.5 min.", "BoltzTraP2, band interpolation and Boltzmann transport, 4 runs (14 atoms, 2 bands): from 2 s (46 irreducible k-points) to 3 s (684 irreducible k-points) on 4 vCPUs (AMD EPYC), summing to 9 s.", "Together these used 72 vCPU-minutes."]}}